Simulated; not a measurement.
{"formula": "Ca2Fe2CP2", "space_group": "C2/m", "property": "relaxed structure and formation energy", "method": {"name": "r²SCAN", "program": "dft", "known_error": "On magnetic metals in our tests, it missed measured formation enthalpies by 0.08 eV per atom and volumes by 2% on average. Its competing phases and elements may have used any of our builds. Put on one zero, their energies agreed within 0.13 meV per atom in nine of ten, but about one magnetic run in fifty ended in another state."}, "notes": ["A learned potential took the relaxation's first steps, and DFT finished it. No distortion of lower symmetry was looked for, except any that an order of spins or orbitals brings, so the crystal may be unstable against one.", "The hull is built from a list of measured and predicted phases of these elements, in the same method. Most of those were relaxed by a learned potential and then loosely by DFT, which in a few left the potential's cell as it was.", "In our tests the cohesive energies of 22 transition metals missed by 0.4 eV per atom on average, and a compound carries its elements' errors in proportion.", "Our list of phases has no other structure of this formula, so none was compared.", "r²SCAN puts the magnetic metals Cr, Fe and Co too low in energy beside many of their compounds, so one that has been made can seem unstable, most of all where that element is among its competing phases. In our tests, the formation energies of CoSb, Co₂P, Zr₂Co, HfCo₂, FeGe, FeSi and Cr₃Si lay about 0.1 to 0.2 eV per atom above measured ones, but those of Pt's alloys with Cr or Fe (CrPt₃, FePt, FePt₃ and Fe₃Pt) lay about as far below.", "r²SCAN can give a metal moments that are too large, or that the real one lacks, and can choose the wrong order."], "caution": "Some of these results are doubtful; see the notes after them.", "values": {"formation_energy_eV_per_atom": -0.67, "energy_above_hull_meV_per_atom": 83, "cohesive_energy_eV_per_atom": 4.65, "band_gap_eV": 0.0, "states_at_fermi_level_per_eV_per_atom": 0.23, "unenhanced_sommerfeld_coefficient_mJ_per_K2_per_mol_of_atoms": 0.54, "density_g_per_cm3": 3.92, "volume_Å3_per_atom": 16.08, "magnetic_order": "antiferromagnetic", "kind_of_order_is_decided_in_this_method": true, "net_moment_μB_per_formula_unit": 0.0, "dimensions_of_bonding": 3, "is_polar": false, "nearest_neighbours_Å": {"Fe–C": 1.78, "Fe–P": 2.24, "Ca–C": 2.6}, "neighbours": {"Ca": "2 C at 2.60 Å (94° apart), 5 P (1 at 2.89, 2 at 3.07 and 2 at 3.13 Å) and 2 Fe at 3.06 Å [1 more P at 3.62 Å]", "Fe": "1 C at 1.78 Å, 3 P (1 at 2.24 and 2 at 2.25 Å) and 2 Fe at 2.79 Å [FeCP₃ tetrahedron, angles 103 to 115°]", "C": "2 Fe at 1.78 Å (180° apart) and 4 Ca at 2.60 Å", "P": "3 Fe (1 at 2.24 and 2 at 2.25 Å) and 5 Ca (1 at 2.89, 2 at 3.07 and 2 at 3.13 Å)"}, "shortest_distances_of_other_pairs_Å": {"Ca–Ca": 3.49}, "lowest_mixture_of_other_formulas": [{"formula": "Ca4P3", "space_group": "Pbam", "share_of_atoms": 0.4, "formation_energy_eV_per_atom": -1.341, "structure_is_by_analogy": true}, {"formula": "CaFe2P2", "space_group": "I4/mmm", "share_of_atoms": 0.286, "formation_energy_eV_per_atom": -0.757, "structure_is_from": "the Materials Project"}, {"formula": "Fe", "share_of_atoms": 0.171}, {"formula": "C", "share_of_atoms": 0.143}], "energy_above_that_mixture_meV_per_atom": 83}, "structure": {"cell": {"a": 10.726, "b": 3.792, "c": 6.737, "beta": 124.77}, "sites": [["Ca", "4i", 0.4411, 0, 0.6937], ["Fe", "4i", 0.1868, 0, 0.0703], ["C", "2a", 0, 0, 0], ["P", "4i", 0.1884, 0, 0.7387]], "relaxed_in": "r²SCAN", "before_relaxation": {"source": "a calculated one from the Alexandria database", "space_group": "C2/m", "cell": {"a": 10.574, "b": 3.789, "c": 6.709, "beta": 125.02}, "sites": [["Ca", "4i", 0.4408, 0, 0.6921], ["Fe", "4i", 0.1896, 0, 0.0732], ["C", "2a", 0, 0, 0], ["P", "4i", 0.1878, 0, 0.7406]]}}, "notes_on_the_results": {"notes": ["The states at the Fermi level are averaged over about 0.1 eV. Its bands overlap so little that this average may be what gives it most of them, so they and the Sommerfeld coefficient are only rough.", "Through its 2 C and 5 P, Ca shares faces with 3 Ca, edges with 5 Ca and 6 Fe, and corners with 6 Ca and 7 Fe. Through its 1 C and 3 P, Fe shares edges with 6 Ca and 2 Fe, and corners with 7 Ca and 3 Fe (Fe–C/P–Fe 115 to 180°).", "The formation energy is relative to fcc Ca, ferromagnetic bcc Fe, graphite and black P (measured enthalpies usually start from red P or else from white P, which lies higher).", "In its magnetic order, a distortion shifts atoms by up to 0.01 Å, which is averaged out in the structure that is given.", "It has no gap, as the valence and conduction bands overlap, by at least 0.09 eV."]}, "run_times": {"relaxation_and_ground_state": ["The learned potential PET-OMat, first guess at the structure, which DFT may not use (7 atoms): 13 s on 4 vCPUs (AMD EPYC).", "r²SCAN single point, 7 runs (7 atoms): from 10 s (480 k-points, light settings) to 13 s (100 k-points, spin-polarised) on 4 vCPUs (AMD EPYC), summing to 79 s.", "r²SCAN single point, 35 runs: from 7 s (7 atoms, 882 k-points) to 69 s (28 atoms, 240 k-points, spin-polarised) on 16 vCPUs (AMD EPYC), summing to 11 min.", "r²SCAN relaxation, 10 runs: from 9 s (7 atoms, 360 k-points, 5 steps) to 64 s (14 atoms, 200 k-points, spin-polarised, 6 steps) on 16 vCPUs (AMD EPYC), summing to 5.8 min.", "r²SCAN single point with band energies, 3 runs (28 atoms, 240 k-points, spin-polarised): from 70 s (bands at 15 k-points) to 2.2 min (bands at 171 k-points) on 16 vCPUs (AMD EPYC), summing to 4.7 min.", "Together these used 5.9 vCPU-hours."]}}